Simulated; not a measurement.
{"formula": "K2PdCl4F2", "space_group": "I4/mmm", "property": "spin–orbit splittings at the band edges", "method": {"name": "r²SCAN with spin–orbit coupling", "program": "dft", "known_error": "In our tests on 11 semiconductors with no atom heavier than tellurium, r²SCAN's split-off energies were typically 5% under the measured ones (in Carrier and Wei, arXiv:cond-mat/0403409), while its gaps are usually too narrow, and its spin splittings have had only one test against measurement (Sakano et al., arXiv:1205.3005)."}, "notes": ["The bands, and so the gap, were made self-consistent with spin–orbit coupling, with no atom moved.", "The crystal has an inversion, which with time reversal keeps every level twofold, so no band's spins are split.", "Coordinates of k are in the reciprocal axes of the conventional cell.", "The remaining notes are on the crystal's structure and ground state.", "In our tests on compounds of Rh, Ir, Pd, Pt or Au with oxygen or a halogen, the gap in r²SCAN was typically 30 to 50% narrower than HSE06's, which may itself be too wide."], "structure": {"cell": {"a": 6.748, "c": 9.105}, "sites": [["K", "4d", 0, 0.5, 0.25], ["Pd", "2a", 0, 0, 0], ["Cl", "8h", 0.2425, 0.2425, 0], ["F", "4e", 0, 0, 0.2127]], "relaxed_in": "r²SCAN", "starting_structure": "a calculated one from the Alexandria database"}, "values": {"r²SCAN_gap_without_the_coupling_eV": 1.43, "r²SCAN_gap_with_the_coupling_eV": 1.43, "valence_top_at": "Γ", "conduction_bottom_at": "zone-boundary point k = (0.5, 0.5, 0)", "valence_spin_splitting_meV": 0, "valence_spin_splitting_coefficient_α_eV_Å": 0, "conduction_spin_splitting_meV": 0, "conduction_spin_splitting_coefficient_α_eV_Å": 0}, "ground_state": {"method": "r²SCAN", "program": "dft", "energy_above_hull_meV_per_atom": 38, "magnetic_order": "none"}, "notes_on_the_results": {"notes": ["Without the coupling, neither edge is a threefold level that lies clear of the other bands, so no split-off energy is given."]}, "run_times": {"this_property": ["r²SCAN+SOC single point with band energies (9 atoms, 75 k-points, with a search for the band edges over many further k-points): 9 s on 16 vCPUs (Intel Xeon)."]}}